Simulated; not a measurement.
{"formula": "NaReO2F4", "space_group": "P-42_1m", "property": "one free layer's structure and bands, and the energy to peel it off the crystal", "method": {"name": "r²SCAN+rVV10, with HSE06 for the gap that is marked so", "program": "dft", "known_error": "In our tests its exfoliation energies lay within the wide scatter of measurements for three crystals and 35% under the one measurement for a fourth, the gaps of 11 monolayers were on average a fifth narrower than tunnelling spectra give on a substrate (which itself narrows them), and the ionisation energies of three dichalcogenides were within 0.15 eV of the usual values on a substrate, so that with the narrow gaps their affinities came out 0.4 to 0.6 eV too large, while wide-gap BN's ionisation energy was 1.5 eV too small. Those tests were all without HSE06."}, "notes": ["The layer's other figures leave out spin–orbit coupling.", "The shortest contact between the crystal's layers is O–O.", "The layer was relaxed with about 14 Å of vacuum between its images, keeping its symmetry, and wasn't tested for distortions or unstable vibrations. Its cell is converged to about 0.3% by its stress, with any steps made between relaxations in fixed cells.", "The space group and the ground state are the bulk crystal's, as are the sizes of the errors in the later notes, though their warnings about the method hold for the layer too.", "The remaining notes are on the crystal's structure and ground state.", "The gap of a halide in r²SCAN+rVV10 is typically 25 to 35% too narrow, by our tests.", "With spin–orbit coupling a gap in r²SCAN+rVV10 is usually too narrow, so it needn't be nearer the real one than the gap without."], "caution": "Some of these results are doubtful; see the notes after them.", "structure": {"free_layer": {"layer_group_in_its_standard_setting": "p-42_1m", "cell": {"a": 4.929, "b": 4.929, "gamma": 90.0}, "columns": ["element", "x", "y", "height_Å"], "atoms": [["Na", 0.0, 0.5, -0.825], ["Na", 0.5, 0.0, 0.825], ["Re", 0.5, 0.0, -2.672], ["Re", 0.0, 0.5, 2.672], ["O", 0.311, 0.811, -3.717], ["O", 0.689, 0.189, -3.717], ["O", 0.189, 0.311, 3.717], ["O", 0.811, 0.689, 3.717], ["F", 0.2352, 0.2648, -2.353], ["F", 0.7648, 0.7352, -2.353], ["F", 0.3221, 0.8221, -1.075], ["F", 0.6779, 0.1779, -1.075], ["F", 0.1779, 0.3221, 1.075], ["F", 0.8221, 0.6779, 1.075], ["F", 0.2648, 0.7648, 2.353], ["F", 0.7352, 0.2352, 2.353]], "relaxed_in": "r²SCAN+rVV10"}, "bulk_crystal": {"cell": {"a": 4.929, "c": 9.079}, "sites": [["Na", "2c", 0, 0.5, 0.0908], ["Re", "2c", 0, 0.5, 0.706], ["O", "4e", 0.1894, 0.6894, 0.5911], ["F", "4e", 0.178, 0.678, 0.8816], ["F", "4e", 0.2354, 0.7354, 0.2587]], "relaxed_in": "r²SCAN+rVV10", "starting_structure": "a calculated one, made by putting other elements into a structure from the Materials Project or the Crystallography Open Database and relaxing it with the learned potential PET-OMat"}}, "values": {"exfoliation_energy_meV_per_Å2": 16.8, "exfoliation_energy_meV_per_atom": 25, "layer_band_gap_eV": 3.79, "layer_gap_is_direct": true, "layer_valence_top_at": "M", "layer_conduction_bottom_at": "M", "layer_band_gap_hse06_eV": 5.05, "layer_band_gap_with_spin_orbit_eV": 3.7, "layer_ionisation_energy_eV": 9.43, "layer_electron_affinity_eV": 5.64, "layer_magnetic_order": "none", "layer_thickness_between_outermost_nuclei_Å": 7.43, "layer_strain_when_freed_percent": 0.0, "layer_spacing_in_the_crystal_Å": 9.08, "shortest_contact_between_layers_Å": 3.03}, "ground_state": {"method": "r²SCAN+rVV10", "program": "dft", "energy_above_hull_meV_per_atom": 0, "magnetic_order": "none"}, "notes_on_the_results": {"notes": ["Where the edges lie is less sure than the gap, since other valleys may come close.", "In HSE06, by the DFT code, at the same positions and without spin–orbit coupling, the layer's gap is 5.05 eV, direct or nearly so. The crystal's gap in HSE06 is 5.05 eV.", "In the DFT code's r²SCAN+rVV10, the layer's gap is 3.70 eV with spin–orbit coupling and 3.79 eV without."]}, "run_times": {"this_property": ["r²SCAN+rVV10 single point, 8 runs (16 atoms): from 11 s to 25 s (both of those: 75 k-points) on 4 vCPUs (Intel Xeon), summing to 2.2 min.", "r²SCAN+rVV10 relaxation in a fixed cell (16 atoms, 25 k-points, cell with vacuum, 3 steps): 4 s on 16 vCPUs (AMD EPYC).", "r²SCAN+rVV10 single point with band energies, 4 runs (16 atoms, 25 k-points, cell with vacuum): from 7 s (bands at 17 k-points) to 16 s (bands at 39 k-points) on 16 vCPUs (Intel Xeon), summing to 41 s.", "HSE06 single point with band energies (16 atoms, 16 k-points, bands at 1 k-point, cell with vacuum): 33 s on 16 vCPUs (Intel Xeon).", "HSE06 single point (16 atoms, 32 k-points): 15 s on 16 vCPUs (AMD EPYC).", "r²SCAN+rVV10+SOC single point with band energies (16 atoms, 16 k-points, bands at 12 k-points, cell with vacuum): 25 s on 16 vCPUs (Intel Xeon).", "Together these used 40 vCPU-minutes."]}}